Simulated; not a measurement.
{"formula": "HfZr3In2C2", "space_group": "P3m1", "property": "Bader charges", "method": {"name": "r²SCAN, with Bader's analysis of the density", "program": "our DFT code", "known_error": "In our tests on over 100 crystals, our DFT code's and VASP's mean charges of an element differed by 0.01 e in the median, and by about 0.3 e at most, in perchlorates, where our DFT code's match a calculation with all the electrons."}, "notes": ["A Bader charge is not an oxidation state: in a salt it's usually smaller, and in an alloy it also counts how the atoms share the space.", "Our own script averages the atoms' charges, and gives any maximum of the density on a bond between two like atoms of a non-metal or metalloid to those atoms.", "Electrons between the atoms, as in an electride, count as an atom's unless the density has a maximum there.", "The values leave out spin–orbit coupling."], "structure": {"cell": {"a": 3.351, "c": 14.979}, "sites": [["Hf", "1a", 0, 0, 0], ["Zr", "1a", 0, 0, 0.3341], ["Zr", "1b", "1/3", "2/3", 0.4996], ["Zr", "1b", "1/3", "2/3", 0.8364], ["In", "1a", 0, 0, 0.6683], ["In", "1b", "1/3", "2/3", 0.166], ["C", "1c", "2/3", "1/3", 0.4169], ["C", "1c", "2/3", "1/3", 0.9209]], "relaxed_in": "r²SCAN", "starting_structure": "a calculated one from the Open Quantum Materials Database"}, "values": {"mean_charges_e": {"Hf": 1.64, "Zr": 1.59, "In": -0.95, "C": -2.26}, "mean_basin_volumes_Å3": {"Hf": 14.4, "Zr": 14.6, "In": 28.9, "C": 14.8}}, "ground_state": {"method": "r²SCAN", "program": "our DFT code", "energy_above_hull_meV_per_atom": 1, "magnetic_order": "none"}, "run_times": {"this_property": ["Our DFT code, r²SCAN single point with Bader charges (8 atoms, 900 k-points): 35 s on 4 vCPUs (AMD EPYC)."]}}